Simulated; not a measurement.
{"formula": "SrGa12O19", "space_group": "P6_3/mmc", "property": "Raman spectrum", "method": {"name": "harmonic modes at Γ, from force constants, Born charges and Raman tensors by perturbation theory in r²SCAN, with Placzek's formula for a powder's areas at 532 nm and 300 K, off resonance", "program": "The DFT code, with our own scripts for the modes, their symmetries and their areas", "known_error": "In our tests on 40 insulators, half of 110 measured Raman lines were met within 1.4%, and nine in ten within 7%; none of those crystals had an imaginary mode at Γ."}, "notes": ["Strongest means of largest area. Widths aren't calculated, and a narrow line may stand taller.", "Only a few kinds of bond are examined in naming a mode's motion, so it may also stretch others.", "The remaining notes are on the crystal's structure and ground state.", "The gap in r²SCAN is typically 20 to 30% too narrow, by our tests."], "caution": "Some of these results are doubtful; see the notes after them.", "values": {"lines_allowed_by_symmetry": 42, "strongest_line_cm-1": null, "strongest_line_percent_of_area": null, "strongest_line_efficiency_1e-9_per_cm_per_sr": null, "total_efficiency_1e-9_per_cm_per_sr": null, "lines": [{"frequency_cm-1": 53, "symmetry": "E2g", "area_percent_of_strongest": null, "kinetic_energy_and_motion": "Ga 58%, Sr 25%, O 17%"}, {"frequency_cm-1": 84, "symmetry": "E1g", "area_percent_of_strongest": null, "kinetic_energy_and_motion": "Ga 77%, O 23%"}, {"frequency_cm-1": 89, "symmetry": "E2g", "area_percent_of_strongest": null, "kinetic_energy_and_motion": "Sr 68%, Ga 21%"}, {"frequency_cm-1": 154, "symmetry": "E2g", "area_percent_of_strongest": null, "kinetic_energy_and_motion": "Ga 66%, O 33%"}, {"frequency_cm-1": 162, "symmetry": "E1g", "area_percent_of_strongest": null, "kinetic_energy_and_motion": "Ga 92%"}, {"frequency_cm-1": 166, "symmetry": "E2g", "area_percent_of_strongest": null, "kinetic_energy_and_motion": "Ga 91%"}, {"frequency_cm-1": 181, "symmetry": "E1g", "area_percent_of_strongest": null, "kinetic_energy_and_motion": "Ga 92%"}, {"frequency_cm-1": 184, "symmetry": "A1g", "area_percent_of_strongest": null, "kinetic_energy_and_motion": "Ga 83%, O 17%"}, {"frequency_cm-1": 206, "symmetry": "E2g", "area_percent_of_strongest": null, "kinetic_energy_and_motion": "Ga 85%"}, {"frequency_cm-1": 207, "symmetry": "A1g", "area_percent_of_strongest": null, "kinetic_energy_and_motion": "Ga 82%, O 18%"}, {"frequency_cm-1": 209, "symmetry": "E1g", "area_percent_of_strongest": null, "kinetic_energy_and_motion": "Ga 83%, O 17%"}, {"frequency_cm-1": 217, "symmetry": "E2g", "area_percent_of_strongest": null, "kinetic_energy_and_motion": "O 66%, Ga 33%"}, {"frequency_cm-1": 250, "symmetry": "E1g", "area_percent_of_strongest": null, "kinetic_energy_and_motion": "O 77%, Ga 23%"}, {"frequency_cm-1": 255, "symmetry": "E2g", "area_percent_of_strongest": null, "kinetic_energy_and_motion": "Ga 68%, O 31%"}, {"frequency_cm-1": 290, "symmetry": "E2g", "area_percent_of_strongest": null, "kinetic_energy_and_motion": "O 94%; stretches Ga–O"}, {"frequency_cm-1": 290, "symmetry": "E1g", "area_percent_of_strongest": null, "kinetic_energy_and_motion": "O 88%; stretches Ga–O"}, {"frequency_cm-1": 303, "symmetry": "A1g", "area_percent_of_strongest": null, "kinetic_energy_and_motion": "Ga 89%"}, {"frequency_cm-1": 309, "symmetry": "E2g", "area_percent_of_strongest": null, "kinetic_energy_and_motion": "Ga 51%, O 48%"}, {"frequency_cm-1": 318, "symmetry": "E1g", "area_percent_of_strongest": null, "kinetic_energy_and_motion": "Ga 70%, O 30%"}, {"frequency_cm-1": 333, "symmetry": "A1g", "area_percent_of_strongest": null, "kinetic_energy_and_motion": "Ga 68%, O 32%"}, {"frequency_cm-1": 339, "symmetry": "E2g", "area_percent_of_strongest": null, "kinetic_energy_and_motion": "Ga 56%, O 43%"}, {"frequency_cm-1": 395, "symmetry": "E1g", "area_percent_of_strongest": null, "kinetic_energy_and_motion": "O 98%"}, {"frequency_cm-1": 422, "symmetry": "E2g", "area_percent_of_strongest": null, "kinetic_energy_and_motion": "O 90%"}, {"frequency_cm-1": 423, "symmetry": "E1g", "area_percent_of_strongest": null, "kinetic_energy_and_motion": "O 90%"}, {"frequency_cm-1": 426, "symmetry": "A1g", "area_percent_of_strongest": null, "kinetic_energy_and_motion": "O 67%, Ga 33%"}, {"frequency_cm-1": 474, "symmetry": "E2g", "area_percent_of_strongest": null, "kinetic_energy_and_motion": "O 87%; stretches Ga–O"}, {"frequency_cm-1": 476, "symmetry": "E1g", "area_percent_of_strongest": null, "kinetic_energy_and_motion": "O 88%; stretches Ga–O"}, {"frequency_cm-1": 484, "symmetry": "A1g", "area_percent_of_strongest": null, "kinetic_energy_and_motion": "O 76%, Ga 24%; stretches Ga–O"}, {"frequency_cm-1": 501, "symmetry": "E1g", "area_percent_of_strongest": null, "kinetic_energy_and_motion": "O 88%; stretches Ga–O"}, {"frequency_cm-1": 502, "symmetry": "E2g", "area_percent_of_strongest": null, "kinetic_energy_and_motion": "O 87%; stretches Ga–O"}, {"frequency_cm-1": 557, "symmetry": "A1g", "area_percent_of_strongest": null, "kinetic_energy_and_motion": "O 96%; stretches Ga–O"}, {"frequency_cm-1": 580, "symmetry": "E2g", "area_percent_of_strongest": null, "kinetic_energy_and_motion": "O 94%; stretches Ga–O"}, {"frequency_cm-1": 581, "symmetry": "E1g", "area_percent_of_strongest": null, "kinetic_energy_and_motion": "O 95%; stretches Ga–O"}, {"frequency_cm-1": 586, "symmetry": "E2g", "area_percent_of_strongest": null, "kinetic_energy_and_motion": "O 89%; stretches Ga–O"}, {"frequency_cm-1": 604, "symmetry": "E1g", "area_percent_of_strongest": null, "kinetic_energy_and_motion": "O 93%; stretches Ga–O"}, {"frequency_cm-1": 629, "symmetry": "E2g", "area_percent_of_strongest": null, "kinetic_energy_and_motion": "O 91%; stretches Ga–O"}, {"frequency_cm-1": 662, "symmetry": "A1g", "area_percent_of_strongest": null, "kinetic_energy_and_motion": "O 91%; stretches Ga–O"}, {"frequency_cm-1": 667, "symmetry": "E2g", "area_percent_of_strongest": null, "kinetic_energy_and_motion": "O 97%; stretches Ga–O"}, {"frequency_cm-1": 669, "symmetry": "E1g", "area_percent_of_strongest": null, "kinetic_energy_and_motion": "O 98%; stretches Ga–O"}, {"frequency_cm-1": 730, "symmetry": "A1g", "area_percent_of_strongest": null, "kinetic_energy_and_motion": "O 98%; stretches Ga–O"}, {"frequency_cm-1": 739, "symmetry": "A1g", "area_percent_of_strongest": null, "kinetic_energy_and_motion": "O 96%; stretches Ga–O"}, {"frequency_cm-1": 771, "symmetry": "A1g", "area_percent_of_strongest": null, "kinetic_energy_and_motion": "O 98%; stretches Ga–O"}], "optical_modes_by_where_symmetry_allows_them": {"Raman": "11A1g + 14E1g + 17E2g", "infrared": "13A2u + 17E1u", "neither Raman nor infrared": "3A1u + 4A2g + 13B1g + 4B1u + 3B2g + 12B2u + 15E2u"}, "mean_electronic_permittivity": 3.88}, "structure": {"cell": {"a": 5.799, "c": 22.778}, "sites": [["Sr", "2c", "1/3", "2/3", 0.25], ["Ga", "2a", 0, 0, 0], ["Ga", "2b", 0, 0, 0.25], ["Ga", "4f", "1/3", "2/3", 0.5273], ["Ga", "4f", "1/3", "2/3", 0.69], ["Ga", "12k", 0.1681, 0.3362, 0.1095], ["O", "4e", 0, 0, 0.1501], ["O", "4f", "1/3", "2/3", 0.0553], ["O", "6h", 0.8177, 0.6354, 0.25], ["O", "12k", 0.1554, 0.3108, 0.5526], ["O", "12k", 0.4955, 0.991, 0.1502]], "relaxed_in": "r²SCAN", "starting_structure": "a calculated one from the Materials Cloud three-dimensional crystals database, as copied in the data set Massive Atomic Diversity"}, "ground_state": {"method": "r²SCAN", "program": "dft", "energy_above_hull_meV_per_atom": 0, "magnetic_order": "none"}, "notes_on_the_results": {"notes": ["By the unsettled areas, the line of largest area, at 662 cm⁻¹ and of symmetry A1g, has an efficiency of 28.5 × 10⁻⁹ per cm and steradian, and 17% of the area of all the lines. Together, they have 164 × 10⁻⁹ per cm and steradian.", "The line at 771 cm⁻¹ is 69% as strong as the strongest, so the calculation's error could make them change places.", "No strongest line or area counts as a value, since the structure is unstable as calculated.", "In the vibration at 662 cm⁻¹, with the largest move of an atom taken as 0.1 Å, the first-order changes of length include −0.06 to +0.11 Å for Ga–O (1.83 to 2.08 Å long, and changing most at 1.88).", "For the three strongest lines by the unsettled areas, the sites with at least 15% of the kinetic energy are: O2 (55%) and O4 (30%) in the A1g line at 662 cm⁻¹; O3 (58%) and O5 (38%) in the A1g line at 771 cm⁻¹; O1 (27%), Ga5 (18%), O2 (17%) and O4 (17%) in the A1g line at 484 cm⁻¹. An element's sites are numbered in the structure's order.", "With a least direct gap of only 2.90 eV in r²SCAN, the Raman strengths are rough, and in our test a gap of 1.2 eV gave ZnO the wrong strongest line. They grow fast as a gap narrows, so any error in the gap shows in them, and a laser of 2.33 eV that is near the real gap, or above it, gives other strengths, by resonance.", "An imaginary frequency means that in r²SCAN the crystal would distort along that vibration. Moving the atoms along the vibration at 44i cm⁻¹ would lower the space group to P6_3mc.", "An imaginary mode, A2u at 44i cm⁻¹, isn't Raman-active, and so isn't among the lines.", "Its harmonic spectrum, by frozen waves, has a mode of 54i cm⁻¹ at M, so the crystal may distort at 0 K, and all of this is for the undistorted structure."]}, "run_times": {"this_property": ["r²SCAN DFPT Γ-point phonons, permittivity and Born charges with their ground state (64 atoms, 50 k-points, further k-points of its own for the field's response): 7.6 min on 16 vCPUs (AMD EPYC).", "r²SCAN DFPT Raman tensors and χ⁽²⁾ with their ground state (64 atoms, 16 k-points, 50-point k-mesh for the density and further k-points of its own for the field's response): 15 min on 16 vCPUs (AMD EPYC).", "Together these used 6.0 vCPU-hours."]}}